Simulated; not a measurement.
{"formula": "Cs2RbP2", "space_group": "C2/c", "property": "electric field gradients and quadrupole couplings", "method": {"name": "r²SCAN+rVV10", "program": "dft", "known_error": "In our tests on 74 crystals, none a known magnet or with a U, 83 quadrupole couplings lay typically 10% from the measured ones, but small ones can be far off, and in four salts with nearly degenerate d orbitals Fe's Mössbauer splittings were mostly 1.6 to 3 times too large."}, "notes": ["The gradients are for atoms at rest. Vzz is the tensor's principal value of largest size. A coupling is the size of eQVzz/h, for the isotope's tabulated quadrupole moment Q (Stone, IAEA, INDC(NDS)-0833, 2021).", "The gradients are those of the magnetic state, whose order, uneven filling of the orbitals or slight distortion can give a site a gradient or an asymmetry that the structure's symmetry forbids. Where it makes a site's atoms differ, the largest is given. An NQR line leaves out the hyperfine field of that order, which would split it."], "caution": "Some of these results are doubtful; see the notes after them.", "values": {"sites": {"Cs": {"Vzz_1e21_V_per_m2": -7.35, "asymmetry": 0.89, "isotope": "133Cs", "quadrupole_coupling_size_MHz": 0.61, "highest_NQR_line_MHz": 0.119}, "Rb": {"Vzz_1e21_V_per_m2": -5.18, "asymmetry": 0.6, "Vzz_axis": "towards a neighbouring P", "isotope": "87Rb", "quadrupole_coupling_size_MHz": 16.7, "highest_NQR_line_MHz": 8.85}, "P": {"Vzz_1e21_V_per_m2": -8.48, "asymmetry": 0.12}}}, "structure": {"cell": {"a": 11.853, "b": 6.54, "c": 9.918, "beta": 105.46}, "sites": [["Cs", "8f", 0.152, 0.1832, 0.1433], ["Rb", "4e", 0, 0.6531, 0.25], ["P", "8f", 0.1656, 0.3136, 0.4967]], "relaxed_in": "r²SCAN+rVV10", "starting_structure": "a calculated one from the Alexandria database"}, "ground_state": {"method": "r²SCAN+rVV10", "program": "dft", "energy_above_hull_meV_per_atom": 49, "magnetic_order": "ferromagnetic", "kind_of_order_is_decided_in_this_method": false}, "notes_on_the_results": {"notes": ["At Cs and P, a coarser mesh of k-points may change the gradient by up to a quarter, or by 0.04 × 10²¹ V/m² where it is small.", "Where the asymmetry is near 1, Vzz's sign and axis say little.", "The remaining notes are on the crystal's structure and ground state.", "The crystal's relaxation moved far from the starting structure.", "The magnetic order is undecided, since a rougher run with opposed spins, which are slight within the atomic spheres, ended near or below parallel spins and wasn't followed up. DFT often gives a metal weak moments that the real one lacks, so this one's may not be real.", "The ground state's bands, in r²SCAN+rVV10, touch or overlap only slightly, and that functional can close a real gap."]}, "run_times": {"this_property": ["r²SCAN+rVV10 single point with electric field gradients, 2 runs (10 atoms, spin-polarised): 54 s (576 k-points) and 1.7 min (1,183 k-points) on 16 vCPUs (AMD EPYC)."]}}